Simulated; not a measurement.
{"formula": "Sr3Sn2MoO9", "space_group": "C2/m", "property": "magnetic ordering temperature, exchange couplings and magnons", "method": {"name": "r²SCAN+U (U = 2.7 eV on Mo) fit to collinear orders' energies, with a classical Monte Carlo", "program": "The DFT code and UppASD 6.0.2", "known_error": "On oxides and fluorides with a U it was mostly too low, and came within a quarter of the measured ordering temperature for 7 of 9 in our first test but only 1 of 11 in a second, where it gave 0.1 to 2 times the measured one, and it was far too high for a ferromagnetic iodide."}, "notes": ["These values belong to the calculated collinear order, which may well not be the real one, and another order would have others.", "The couplings are from the energies of collinear orders, with the relaxed crystal held. 15 runs were made, in cells of up to 60 atoms. The k-meshes have 12 to 24 points.", "The Curie–Weiss temperature is much rougher than an ordering temperature, and can have the wrong sign where couplings compete.", "A coupling's neighbours are the number of such pairs that an atom of its first site has, on average.", "With the same couplings, quantum spins S would have mean-field and Curie–Weiss temperatures (S + 1)/S times as large as these classical ones.", "With a U the couplings and magnons may still be too strong. Classical spins order too low, which can hide that in the temperature.", "The values leave out spin–orbit coupling.", "The remaining notes are on the crystal's structure and ground state.", "The gap in r²SCAN+U may be too narrow, but a U on Mo or W can also open a gap in a crystal that is really a metal.", "r²SCAN+U can choose the wrong magnetic order, or give one to a crystal that really has none.", "With a U, an order of the d orbitals can distort a crystal far more than it really does."], "caution": "Some of these results are doubtful; see the notes after them.", "values": {"neel_temperature_K": null, "mean_field_temperature_K": null, "curie_weiss_temperature_K": -11, "model_keeps_the_order": null, "magnon_bandwidth_meV": null, "mean_spins_with_what_they_induce_μB": {"Mo": 2.0}, "chief_couplings": [{"pair": "Mo–Mo", "distance_Å": 5.7, "neighbours": 2, "spins": "parallel", "J_meV": -0.33}, {"pair": "Mo–Mo", "distance_Å": 5.73, "neighbours": 4, "spins": "opposed", "J_meV": -0.46}, {"pair": "Mo–Mo", "distance_Å": 7.03, "neighbours": 2, "spins": "opposed", "J_meV": -0.12}]}, "structure": {"cell": {"a": 9.942, "b": 5.701, "c": 7.032, "beta": 90.5}, "sites": [["Sr", "2a", 0, 0, 0], ["Sr", "4i", 0.3337, 0, 0.6717], ["Sn", "4i", 0.3367, 0, 0.1692], ["Mo", "2c", 0, 0, 0.5], ["O", "2b", 0, 0.5, 0], ["O", "4e", 0.25, 0.25, 0], ["O", "4i", 0.1865, 0, 0.361], ["O", "8j", 0.0637, 0.2464, 0.6798]], "relaxed_in": "r²SCAN+U (U = 2.7 eV on Mo)", "starting_structure": "a calculated one from the Alexandria database"}, "ground_state": {"method": "r²SCAN+U", "program": "dft", "energy_above_hull_meV_per_atom": 42, "magnetic_order": "antiferromagnetic"}, "notes_on_the_results": {"notes": ["They are fitted to E = −Σ J e·e over pairs of unit vectors, so a positive J favours parallel spins. There are 6 couplings, out to 9.1 Å, which take in those of longer bonds. Of the couplings, 3 are too small to tell from none, and taken as none. The fit misses the energies by 0.04 meV per spin, where those energies span 2.1 meV per spin. So large a misfit could hide weak couplings that matter, so the results are rough.", "All of one atom's couplings add up to: Mo +1.41 meV. In such a sum each counts as positive where it favours this order. In the model, parallel spins lie 2.1 meV per spin above this order, with the structure held.", "Cooled in UppASD, the model ends in a spiral or canted state, 0.07 meV per spin below this order. That gain is 8.4% of the cooled state's energy. In that state the Mo–Mo pairs at 5.70 Å that are parallel in this order have a mean cosine of 0.00, and the Mo–Mo pairs at 5.73 Å that are opposed in this order have a mean cosine of −0.71. The gain is under twice what the fit misses its own energies by, so it doesn't show which state is really lower.", "In a classical Monte Carlo (UppASD) the cooled state orders at 3.0 K, against 5.8 K in mean field. Since that state isn't the collinear order that was calculated, neither of its temperatures is given as a value.", "The remaining notes are on the crystal's structure and ground state.", "The crystal's relaxation began in space group P-3m1 with 15 atoms in the primitive cell, and didn't keep that symmetry."]}, "run_times": {"this_property": ["r²SCAN+U single point, 15 runs (spin-polarised): from 12 s (30 atoms, 24 k-points) to 74 s (60 atoms, 12 k-points) on 16 vCPUs, summing to 7.7 min.", "UppASD, classical Heisenberg Monte Carlo temperature scan with the model's ground state (2 spins and 8 couplings per cell, supercells of some thousands of spins): 33 s on 16 vCPUs (Intel Xeon).", "Together these used 2.2 vCPU-hours."]}}